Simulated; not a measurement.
{"formula": "PrPt2", "space_group": "Fd-3m", "property": "relaxed structure and ground state", "method": {"name": "optB88-vdW", "program": "VASP 6.6.1", "in_general": "The crystal is relaxed with density functional theory in VASP, a plane-wave PAW code, using optB88-vdW, a nonlocal van der Waals functional, with spin. DFT starts from a learned potential's guess (PET-MAD or PET-OMat) where that lies near the starting structure, and from the starting structure too where the guess goes far. A few collinear magnetic orders are tried wherever a moment survives, and the relaxation keeps the starting symmetry unless such an order lowers it. All this is at 0 K, for perfectly ordered crystals, without zero-point energy, spin–orbit coupling or a Hubbard U. VASP gives the energies, forces and stresses, and our own optimiser moves the atoms and the cell, with the stress corrected for the finite cutoff.", "caveats": ["Holding 4f in the core can leave false steps in formation energy against La and Lu, which keep it in the valence. We haven't measured them in optB88-vdW. A frozen 4f shell overstates the lanthanides' contraction. In our r²SCAN tests against measured cells, insulators' volumes were typically 2% too large with Pr or Nd and 1 to 2% too small with Dy to Tm, against 0.5% too large with Y, La or Lu.", "Our PAW files hold the 4f electrons of Pr in the core, as those of a trivalent ion, so its 4f moments and levels are left out unless a method treats that shell by name."]}, "notes": ["Pr is calculated as trivalent, with its 4f electrons held in the core, so their moment and levels are left out.", "Holding 4f in the core can leave false steps in formation energy against La and Lu, which keep it in the valence. We haven't measured them in optB88-vdW. A frozen 4f shell overstates the lanthanides' contraction. In our r²SCAN tests against measured cells, insulators' volumes were typically 2% too large with Pr or Nd and 1 to 2% too small with Dy to Tm, against 0.5% too large with Y, La or Lu."], "values": {"volume_Å3_per_atom": 20.05, "density_g_per_cm3": 14.66, "formation_energy_eV_per_atom": -1.07, "band_gap_eV": 0.0, "magnetic_order_without_4f_moments": "none"}, "structure": {"origin_choice": 2, "cell": {"a": 7.837}, "sites": [["Pr", "8a", 0.125, 0.125, 0.125], ["Pt", "16d", 0.5, 0.5, 0.5]], "relaxed_in": "optB88-vdW", "starting_structure": "a measured one from the Crystallography Open Database", "before_relaxation": {"space_group": "Fd-3m", "origin_choice": 2, "cell": {"a": 7.709}, "sites": [["Pr", "8a", 0.125, 0.125, 0.125], ["Pt", "16d", 0.5, 0.5, 0.5]]}}, "measured": ["Measured at an unlisted temperature: a = 7.709 Å (Cryst. Electr. Field Eff. f-Electron Magn., Proc. 4th Int. Conf. 1981, 13, 1982; COD 1538203). The relaxed volume is 5.1% larger."], "notes_on_the_results": {"notes": ["Relaxed PrPt₂: space group Fd-3m, 6 atoms in the primitive cell, 20.05 Å³ per atom, 14.66 g/cm³", "Neighbours: Pr has 12 Pt at 3.25 Å and 4 Pr at 3.39 Å. Pt has 6 Pt at 2.77 Å and 6 Pr at 3.25 Å [icosahedron].", "Formation energy: −1.070 eV per atom, from double hcp Pr (space group P6_3/mmc) and fcc Pt (space group Fm-3m).", "Magnetism: no moments. No lower state came from starting with parallel spins. Pr's 4f moment is left out, since its 4f electrons are held in the core.", "Band gap (optB88-vdW): none, so it is a metal. Its electrons could fill whole bands, but these overlap the next by at least 0.71 eV. The density of states at the Fermi level, averaged over about 0.1 eV, is 0.28 per eV per atom."]}, "run_times": {"this_calculation": ["The learned potential PET-OMat, first guess at the structure, which DFT may not use (6 atoms): 7 s on 4 vCPUs (Intel Xeon).", "VASP, optB88-vdW single point, 4 runs (6 atoms): from 18 s (6×6×6 k-mesh, light settings) to 51 s (6×6×6 k-mesh, spin-polarised, light settings) on 16 vCPUs, summing to 2.4 min.", "The learned potential PET-OMat, finite-difference Hessian to precondition DFT's relaxation (6 atoms): 9 s on 4 vCPUs (AMD EPYC).", "VASP, optB88-vdW relaxation (6 atoms, 6×6×6 k-mesh, 3 steps): 66 s on 16 vCPUs (AMD EPYC).", "VASP, optB88-vdW single point with band energies (6 atoms, 7×7×7 k-mesh, bands at 222 k-points): 1.8 min on 16 vCPUs (AMD EPYC).", "Together these used 86 vCPU-minutes."]}}